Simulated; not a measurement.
{"material": "Fd-3m TiW(100) [bcc (100)] on Pnma Co₂Si(100)", "family": "joints between two conductors", "design": {"substrate": "Co2Si", "film": "TiW", "fit": 1}, "method": "One abrupt interface between two stoichiometric slabs in vacuum, at 0 K, with the film strained to the substrate. Indices are on the axes of each space group's standard setting. Each crystal was relaxed beforehand in r²SCAN+rVV10 in VASP. The learned potential PET-MAD ranked its faces and endings, and with D3 chose the arrangement, and but for magnetic metals and some other magnets set the film's thinning and inner displacements and each slab's far face, which DFT holds as they are. r²SCAN+rVV10 in our DFT code (PAW, 480 eV, dipole correction) relaxed up to 6 Å on each side of the interface, and the same atoms of each slab alone, for up to three pairs of endings. The values are those of the pair with the highest work of separation less the cost of its two cuts, which is the potential's less what the bare slabs gain in DFT.", "check_against_measurements": {"summary": "The works were compared with published values for 30 pairs. The 6 pairs of solid elements, whose values rest on estimated surface energies, were 0.27 J/m² off (root mean square), but the 24 of a metal on a carbide, nitride or boride, mostly measured as liquid drops and then raised by 28% (the median by which the solid metals' calculated surface energies exceed their liquids' measured surface tensions), were 1.3 J/m² too high on average, and their differences hardly beat predicting none (1.15 against 1.26 J/m²). The work functions of 41 faces, nearly all of elements, were 0.31 eV off, and 0.11 eV too low on average. Works between other compounds, and the distance, are unchecked. About a fifth of the library was added after this comparison: most of its magnets, ordered alloys and semimetals, every crystal of over 24 atoms, and those with Pr, Nd or a noble gas.", "properties": {"work of separation": {"bar": "missed, with an error in a change of 1.18 J/m², against a bar of 0.45 and 1.44 for predicting no change", "least_change_taken_as_resolved": "1.45 J/m²"}, "contact potential": {"bar": "missed, with an error in a change of 0.41 eV, against a bar of 0.30 and 0.82 for predicting no change", "least_change_taken_as_resolved": "0.45 eV"}}}, "warnings": ["Co₂Si is taken to have no magnetic order, and so has no spin here, whether or not r²SCAN would give it a moment.", "TiW is a small ordered cell, which stands for a crystal whose mixed atoms are usually disordered.", "Nothing tests how far the two crystals would react in time, or whether this interface could be grown. Other faces, endings or oxygen contents can give very different values."], "substrate": {"formula": "Co2Si", "space_group": "Pnma", "lattice_lengths_A": [4.798, 3.659, 6.982], "face": "(100)", "cells_in_the_ending": 1, "outer_planes_before_relaxing": "Co, Co at 0.4 Å, CoSi at 1.1 Å, CoSi at 1.7 Å", "on_the_relaxed_bare_face": "each element's outermost atom lies at a depth of 0.0 Å for Co and 0.8 Å for Si", "bare_work_function_eV": 4.05}, "film": {"formula": "TiW", "space_group": "Fd-3m", "lattice_lengths_A": [6.341, 6.341, 6.341], "face": "(100)", "cells_in_the_ending": 1, "outer_planes_before_relaxing": "TiW, TiW at 1.6 Å", "on_the_relaxed_bare_face": "each element's outermost atom lies at a depth of 0.0 Å for Ti and 0.3 Å for W", "note": "The lattice lengths are the unstrained crystal's, and the bare levels the strained film's.", "bare_work_function_eV": 3.79}, "fit": "5 cells of TiW(100) on 4 of Co₂Si(100), with [031] along [021], in 102.2 Å² and 200 atoms; the film is strained by +3.2% and −1.5% in the plane and −1.0% along its normal", "values": {"work_of_separation_J_per_m2": 5.84, "shortest_distance_across_A": 2.23, "contact_potential_eV": -0.26}, "standard_errors": {}, "definitions": {"work_of_separation_J_per_m2": "The energy to part the interface into two relaxed slabs, with the film still strained.", "shortest_distance_across_A": "The shortest distance between an atom of the substrate and one of the film.", "contact_potential_eV": "The film's work function less the substrate's, on the bare faces that join."}, "search": ["the learned potential PET-MAD, with D3's dispersion, relaxed 30 placings of 3 pairs of endings, and has a work of separation of 6.32 J/m² for this one", "Co₂Si ends, before relaxing and in one cell of its face, in Co, Co at 0.4 Å, CoSi at 1.1 Å, CoSi at 1.7 Å", "TiW ends, before relaxing and in one cell of its face, in TiW, TiW at 1.6 Å", "TiW's indices are on its ordered cell's axes, and its (100) is the (100) face of its parent bcc"], "other_endings": ["in the same DFT with Co₂Si ending in Co, CoSi at 0.7 Å, CoSi at 1.3 Å, Co at 2.0 Å, which ranks 1.03 J/m² behind: contact potential −0.62 eV and work of separation 4.69 J/m², with a bare work function of 4.41 eV for Co₂Si and Ti–Co nearest across (its joined cell's furthest atom, of Co, moved 0.63 Å)", "in the same DFT with Co₂Si ending in CoSi, CoSi at 0.7 Å, Co at 1.4 Å, Co at 1.8 Å, which ranks 1.04 J/m² behind: contact potential −0.97 eV and work of separation 4.81 J/m², with a bare work function of 4.77 eV for Co₂Si and Ti–Co nearest across (its joined cell's furthest atom, of W, moved 0.90 Å)"], "bonding": "shortest distance across 2.23 Å (Ti–Co, the film's atom first); contacts within 1.17 times their covalent radii and 0.7 Å of both atoms' shortest: Ti–Co 19.6 per nm² at 2.23–2.97 Å, W–Co 19.6 per nm² at 2.33–2.98 Å, Ti–Si 4.9 per nm² at 2.60–2.88 Å, W–Si 4.9 per nm² at 2.61–2.99 Å", "structure": {"cell_A": [[7.319, 6.982, 0.0], [-7.319, 6.982, 0.0], [0.0, 0.0, 38.4]], "symbols": "Co Si Si Co Co Co Co Si Si Co Co Co Co Si Si Co Co Co Co Si Si Co Co Co Co Si Si Co Co Co Co Si Si Co Co Co Co Si Si Co Co Co Co Si Si Co Co Co Co Si Si Co Co Co Co Si Si Co Co Co Co Si Si Co Co Co Co Si Si Co Co Co Co Si Si Co Co Co Co Si Si Co Co Co Co Si Si Co Co Co Co Si Si Co Co Co Co Si Si Co Co Co Co Si Si Co Co Co Co Si Si Co Co Co Co Si Si Co Co Co Ti W Ti W Ti W Ti W Ti W Ti W Ti W Ti W Ti W Ti W Ti W Ti W Ti W Ti W Ti W Ti W Ti W Ti W Ti W Ti W Ti W Ti W Ti W Ti W Ti W Ti W Ti W Ti W Ti W Ti W Ti W Ti W Ti W Ti W Ti W Ti W Ti W Ti W Ti W Ti W", "substrate_atoms": 120, "positions_from_the_learned_potential_A": [[-2.75, 7.46, 7.56], [-2.74, 9.7, 7.68], [6.4, 6.29, 8.14], [-0.91, 10.92, 8.29], [-0.92, 8.59, 8.79], [4.57, 5.4, 9.14], [-2.74, 10.02, 9.91], [-2.74, 7.69, 9.9], [-0.91, 11.21, 10.51], [6.4, 6.54, 10.54], [-0.91, 8.93, 11.22], [4.57, 5.04, 11.58], [-2.75, 7.43, 12.19], [-2.74, 9.74, 12.34], [6.4, 6.24, 12.83], [-0.91, 10.93, 12.95], [-0.92, 8.5, 13.6], [4.57, 5.45, 13.94], [-2.74, 10.02, 14.63], [-2.75, 7.73, 14.76], [-0.91, 11.22, 15.17], [6.4, 6.55, 15.26], [-0.88, 8.92, 16.01], [4.55, 5.01, 16.34], [-2.76, 7.41, 17.04], [-2.75, 9.74, 17.07], [6.35, 6.26, 17.43], [-0.83, 10.9, 17.49], [-0.97, 8.63, 18.49], [4.81, 4.91, 18.72], [-6.41, 7.46, 7.56], [0.92, 2.72, 7.68], [2.74, 6.29, 8.14], [2.75, 3.94, 8.29], [-4.57, 8.59, 8.79], [0.91, 5.4, 9.14], [0.91, 3.04, 9.91], [-6.4, 7.69, 9.9], [2.75, 4.23, 10.51], [2.74, 6.54, 10.54], [-4.57, 8.93, 11.22], [0.91, 5.04, 11.58], [-6.4, 7.43, 12.19], [0.92, 2.75, 12.34], [2.74, 6.24, 12.83], [2.74, 3.94, 12.95], [-4.57, 8.51, 13.61], [0.92, 5.46, 13.96], [0.92, 3.04, 14.59], [-6.4, 7.74, 14.71], [2.75, 4.2, 15.22], [2.75, 6.54, 15.32], [-4.62, 8.95, 16.06], [0.98, 5.02, 16.33], [-6.42, 7.43, 16.98], [0.96, 2.61, 17.51], [2.82, 6.17, 17.58], [2.74, 3.9, 17.87], [-4.43, 8.39, 18.51], [0.8, 5.54, 18.69], [0.91, 7.46, 7.56], [0.92, 9.7, 7.68], [-4.58, 6.29, 8.14], [2.75, 10.92, 8.29], [2.74, 8.59, 8.79], [0.91, 12.38, 9.14], [0.91, 10.02, 9.91], [0.92, 7.69, 9.9], [2.75, 11.21, 10.51], [-4.58, 6.54, 10.54], [2.74, 8.93, 11.22], [0.91, 12.02, 11.58], [0.91, 7.43, 12.19], [0.92, 9.74, 12.34], [-4.57, 6.24, 12.83], [2.74, 10.93, 12.95], [2.74, 8.52, 13.6], [0.92, 12.44, 13.95], [0.91, 10.02, 14.6], [0.92, 7.72, 14.71], [2.73, 11.19, 15.22], [-4.58, 6.54, 15.33], [2.72, 8.96, 16.03], [0.94, 12.0, 16.34], [0.94, 7.39, 16.97], [0.95, 9.59, 17.37], [-4.58, 6.18, 17.55], [2.65, 10.88, 17.92], [2.93, 8.34, 18.41], [0.72, 12.6, 18.73], [4.57, 7.46, 7.56], [-2.74, 2.72, 7.68], [-0.92, 6.29, 8.14], [-0.91, 3.94, 8.29], [-0.92, 1.61, 8.79], [-2.75, 5.4, 9.14], [-2.74, 3.04, 9.91], [4.57, 7.69, 9.9], [-0.91, 4.23, 10.51], [-0.92, 6.54, 10.54], [-0.91, 1.94, 11.22], [-2.74, 5.04, 11.58], [4.57, 7.43, 12.19], [-2.74, 2.75, 12.34], [-0.91, 6.24, 12.83], [-0.91, 3.94, 12.95], [-0.91, 1.54, 13.59], [-2.75, 5.46, 13.96], [-2.75, 3.04, 14.63], [4.57, 7.73, 14.68], [-0.91, 4.24, 15.16], [-0.92, 6.53, 15.32], [-0.88, 1.97, 16.0], [-2.8, 5.0, 16.36], [4.58, 7.45, 16.92], [-2.76, 2.79, 17.18], [-0.95, 6.28, 17.53], [-0.81, 3.96, 17.44], [-1.0, 1.64, 18.42], [-2.57, 4.85, 18.76], [1.91, 10.2, 30.84], [-2.46, 4.61, 30.6], [4.11, 9.5, 29.29], [-4.67, 5.31, 29.27], [-2.47, 4.61, 27.71], [1.92, 10.2, 27.67], [-4.67, 5.31, 26.12], [4.11, 9.5, 26.12], [1.92, 10.19, 24.57], [-2.47, 4.61, 24.56], [4.11, 9.5, 22.98], [-4.68, 5.33, 23.02], [-2.45, 4.67, 21.54], [1.93, 10.15, 21.45], [-4.62, 5.33, 20.01], [4.16, 9.69, 19.91], [-1.02, 1.82, 30.84], [1.93, 3.21, 30.6], [-6.13, 8.1, 29.29], [-0.28, 3.91, 29.27], [1.92, 3.21, 27.71], [-1.01, 1.82, 27.67], [-0.28, 3.91, 26.12], [-6.13, 8.1, 26.12], [-1.01, 1.82, 24.56], [1.92, 3.2, 24.55], [1.18, 1.12, 22.92], [-0.25, 3.87, 22.97], [1.96, 3.13, 21.27], [-1.03, 1.8, 21.41], [-0.38, 3.84, 19.76], [-6.34, 7.89, 19.75], [0.45, 6.01, 30.84], [3.39, 7.4, 30.6], [2.65, 5.31, 29.29], [1.19, 8.1, 29.27], [3.38, 7.4, 27.71], [0.45, 6.01, 27.67], [1.19, 8.1, 26.12], [2.65, 5.31, 26.12], [0.45, 5.99, 24.56], [3.38, 7.4, 24.57], [2.65, 5.28, 22.99], [1.18, 8.07, 23.0], [3.32, 7.49, 21.43], [0.43, 5.96, 21.46], [1.05, 7.89, 19.62], [2.75, 5.32, 20.09], [4.84, 4.62, 30.84], [0.46, 12.98, 30.6], [-0.28, 10.89, 29.29], [5.58, 6.7, 29.27], [0.45, 12.99, 27.71], [-2.47, 11.59, 27.67], [5.58, 6.71, 26.12], [-0.28, 10.89, 26.12], [-2.46, 11.59, 24.56], [0.46, 13.0, 24.56], [-0.25, 10.88, 22.97], [5.56, 6.73, 23.0], [0.4, 12.94, 21.46], [-2.4, 11.62, 21.5], [5.38, 6.82, 19.77], [-0.2, 10.76, 19.91], [-3.94, 7.41, 30.84], [-1.0, 8.79, 30.6], [-1.74, 6.7, 29.29], [-3.2, 9.5, 29.27], [-1.01, 8.8, 27.71], [-3.94, 7.4, 27.67], [-3.21, 9.5, 26.12], [-1.74, 6.71, 26.12], [-3.94, 7.42, 24.55], [-1.01, 8.8, 24.56], [-1.75, 6.73, 22.99], [-3.21, 9.5, 22.97], [-0.98, 8.77, 21.45], [-3.97, 7.49, 21.4], [-2.97, 9.66, 19.73], [-1.8, 6.75, 19.94]], "relaxed_positions_A": [[-2.75, 7.46, 7.56], [-2.74, 9.7, 7.68], [6.4, 6.29, 8.14], [-0.91, 10.92, 8.29], [-0.92, 8.59, 8.79], [4.57, 5.4, 9.14], [-2.74, 10.02, 9.91], [-2.74, 7.69, 9.9], [-0.91, 11.21, 10.51], [6.4, 6.54, 10.54], [-0.91, 8.93, 11.22], [4.57, 5.04, 11.58], [-2.75, 7.43, 12.19], [-2.74, 9.74, 12.34], [6.4, 6.24, 12.83], [-0.91, 10.93, 12.95], [-0.92, 8.49, 13.6], [4.57, 5.44, 13.97], [-2.74, 10.01, 14.64], [-2.74, 7.73, 14.79], [-0.9, 11.21, 15.19], [6.4, 6.54, 15.27], [-0.87, 8.91, 16.03], [4.55, 5.02, 16.36], [-2.76, 7.4, 17.05], [-2.75, 9.74, 17.1], [6.36, 6.27, 17.47], [-0.83, 10.9, 17.51], [-0.99, 8.6, 18.52], [4.8, 4.91, 18.74], [-6.41, 7.46, 7.56], [0.92, 2.72, 7.68], [2.74, 6.29, 8.14], [2.75, 3.94, 8.29], [-4.57, 8.59, 8.79], [0.91, 5.4, 9.14], [0.91, 3.04, 9.91], [-6.4, 7.69, 9.9], [2.75, 4.23, 10.51], [2.74, 6.54, 10.54], [-4.57, 8.93, 11.22], [0.91, 5.04, 11.58], [-6.4, 7.43, 12.19], [0.92, 2.75, 12.34], [2.74, 6.24, 12.83], [2.74, 3.94, 12.95], [-4.56, 8.5, 13.61], [0.92, 5.45, 13.98], [0.92, 3.04, 14.59], [-6.4, 7.74, 14.74], [2.74, 4.2, 15.24], [2.76, 6.53, 15.34], [-4.63, 8.97, 16.07], [0.98, 5.01, 16.36], [-6.43, 7.44, 17.0], [0.96, 2.62, 17.59], [2.81, 6.17, 17.62], [2.75, 3.9, 17.87], [-4.43, 8.39, 18.56], [0.8, 5.48, 18.74], [0.91, 7.46, 7.56], [0.92, 9.7, 7.68], [-4.58, 6.29, 8.14], [2.75, 10.92, 8.29], [2.74, 8.59, 8.79], [0.91, 12.38, 9.14], [0.91, 10.02, 9.91], [0.92, 7.69, 9.9], [2.75, 11.21, 10.51], [-4.58, 6.54, 10.54], [2.74, 8.93, 11.22], [0.91, 12.02, 11.58], [0.91, 7.43, 12.19], [0.92, 9.74, 12.34], [-4.57, 6.24, 12.83], [2.74, 10.93, 12.95], [2.74, 8.5, 13.6], [0.92, 12.44, 13.97], [0.91, 10.01, 14.6], [0.92, 7.72, 14.74], [2.73, 11.19, 15.24], [-4.58, 6.54, 15.33], [2.72, 8.96, 16.04], [0.94, 12.02, 16.35], [0.94, 7.38, 16.98], [0.94, 9.57, 17.46], [-4.59, 6.18, 17.57], [2.67, 10.88, 17.85], [2.93, 8.35, 18.44], [0.72, 12.56, 18.75], [4.57, 7.46, 7.56], [-2.74, 2.72, 7.68], [-0.92, 6.29, 8.14], [-0.91, 3.94, 8.29], [-0.92, 1.61, 8.79], [-2.75, 5.4, 9.14], [-2.74, 3.04, 9.91], [4.57, 7.69, 9.9], [-0.91, 4.23, 10.51], [-0.92, 6.54, 10.54], [-0.91, 1.94, 11.22], [-2.74, 5.04, 11.58], [4.57, 7.43, 12.19], [-2.74, 2.75, 12.34], [-0.91, 6.24, 12.83], [-0.91, 3.94, 12.95], [-0.91, 1.53, 13.59], [-2.75, 5.46, 13.98], [-2.75, 3.04, 14.63], [4.57, 7.73, 14.71], [-0.9, 4.23, 15.18], [-0.91, 6.52, 15.35], [-0.88, 1.97, 16.02], [-2.79, 5.01, 16.37], [4.57, 7.44, 16.94], [-2.76, 2.77, 17.21], [-0.94, 6.28, 17.58], [-0.82, 3.95, 17.48], [-1.01, 1.62, 18.47], [-2.62, 4.87, 18.76], [1.9, 10.19, 30.88], [-2.47, 4.59, 30.63], [4.1, 9.48, 29.32], [-4.68, 5.29, 29.31], [-2.48, 4.59, 27.75], [1.91, 10.18, 27.71], [-4.68, 5.29, 26.15], [4.11, 9.48, 26.15], [1.91, 10.17, 24.59], [-2.49, 4.59, 24.62], [4.1, 9.49, 23.0], [-4.69, 5.32, 23.05], [-2.48, 4.65, 21.58], [1.92, 10.15, 21.46], [-4.63, 5.33, 20.03], [4.15, 9.68, 19.91], [-1.02, 1.81, 30.88], [1.92, 3.19, 30.63], [-6.14, 8.08, 29.32], [-0.29, 3.89, 29.31], [1.91, 3.19, 27.75], [-1.02, 1.8, 27.71], [-0.29, 3.89, 26.15], [-6.14, 8.08, 26.15], [-1.01, 1.8, 24.58], [1.91, 3.18, 24.59], [1.19, 1.13, 22.94], [-0.26, 3.86, 22.99], [1.96, 3.11, 21.22], [-1.04, 1.79, 21.45], [-0.42, 3.83, 19.8], [-6.36, 7.85, 19.77], [0.44, 6.0, 30.88], [3.38, 7.38, 30.63], [2.64, 5.29, 29.32], [1.18, 8.08, 29.31], [3.37, 7.38, 27.75], [0.45, 5.99, 27.71], [1.18, 8.08, 26.15], [2.64, 5.29, 26.15], [0.45, 5.97, 24.6], [3.37, 7.39, 24.6], [2.64, 5.25, 23.02], [1.17, 8.06, 23.02], [3.29, 7.47, 21.45], [0.43, 5.94, 21.51], [1.02, 7.86, 19.65], [2.77, 5.32, 20.13], [4.83, 4.6, 30.88], [0.45, 12.97, 30.63], [-0.29, 10.87, 29.32], [5.57, 6.69, 29.31], [0.44, 12.97, 27.75], [-2.48, 11.57, 27.71], [5.57, 6.69, 26.15], [-0.29, 10.88, 26.15], [-2.47, 11.58, 24.6], [0.46, 12.99, 24.6], [-0.27, 10.87, 23.01], [5.56, 6.72, 23.01], [0.4, 12.91, 21.5], [-2.41, 11.59, 21.55], [5.34, 6.8, 19.8], [-0.21, 10.74, 19.96], [-3.95, 7.39, 30.88], [-1.01, 8.78, 30.63], [-1.75, 6.68, 29.32], [-3.21, 9.48, 29.31], [-1.02, 8.78, 27.75], [-3.95, 7.38, 27.71], [-3.21, 9.48, 26.15], [-1.75, 6.69, 26.15], [-3.94, 7.41, 24.59], [-1.01, 8.78, 24.61], [-1.75, 6.71, 23.04], [-3.21, 9.49, 22.99], [-0.97, 8.74, 21.48], [-3.96, 7.47, 21.44], [-2.94, 9.63, 19.74], [-1.81, 6.73, 20.0]], "largest_force_eV_per_A": 0.031}, "notes_on_the_results": {"warnings": ["Co₂Si relaxed to a volume 6% under that of the measured structure from which it started."]}, "run_times": ["structure search with the learned potential PET-MAD and D3 (200 atoms): 353 s on 16 vCPUs (AMD EPYC).", "r²SCAN+rVV10 relaxation of a slab in our DFT code, 7 runs (80 to 200 atoms): 178 to 1,301 s each on 16 vCPUs (Intel Xeon).", "r²SCAN+rVV10 single point of a slab in our DFT code, 3 runs (200 atoms): 331 to 686 s each on 60 vCPUs (AMD EPYC, Intel Xeon).", "r²SCAN+rVV10 single point of a slab in our DFT code, 4 runs (80 to 120 atoms): 195 to 234 s each on 16 vCPUs (AMD EPYC, Intel Xeon)."]}